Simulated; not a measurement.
{"material": "A free film of polar orthorhombic (Pca2₁) ZrO2 with (100) faces, 6 layers of cations thick, in a 1×2 cell, at its crystal's own lattice, bare, doped with 1 × (1 Hf for Zr) in the cell", "series": ["A free film of polar orthorhombic (Pca2₁) ZrO2 with (100) faces, 6 layers of cations thick, in a 1×2 cell, at its crystal's own lattice, bare, doped with 1 × (a dopant's neutral group) in the cell. What changes is the dopant.", "A free film of ZrO2, 6 layers of cations thick, with 4 in each, at its crystal's own lattice, doped with 1 × (1 Hf for Zr) in the cell. What changes is the phase and its face."], "method": "Plane-wave PAW DFT in VASP 6.6.1, with static nuclei and a 600 eV cutoff, on a neutral periodic film of Zr23HfO48 with 14 Å of vacuum and a dipole correction. It was cut from the crystal's r²SCAN+rVV10 structure (indexed on a cell of 5.273, 5.062 and 5.085 Å at 90.0°, 90.0° and 90.0°), with a face of 5.062 × 10.169 Å at 90.0°. Energies are on a 2×1 k-mesh that is shifted off Γ. Levels are on a 2×1 one with Γ, which can miss a band's edge, and so are HSE06's energies, as differences from r²SCAN+rVV10's. One-shot HSE06 is HSE06's energy and levels on r²SCAN+rVV10's orbitals, without self-consistency. There is no vibrational energy, substrate or electrode. The cell has 24 cation sites, 4 in each layer, so the dopants aren't dilute. At each depth the learned potential PET-MAD, with an electrostatic term of ours, searched their sites and surroundings, from the undoped film's r²SCAN+rVV10 structure. The dopants stay in the named layers of cations, or for an anion beside them, and anything that only balances their charge may lie about a layer further. The middle is only 2 layers under a face's, so it isn't the bulk. It is both central layers, which dopants may share, so the sign of the vacuum's step there can depend on which the search took. r²SCAN+rVV10 relaxed the lowest few, with every atom free and steps from PET-MAD, and the other functionals' values are single points on the lowest that keeps the phase, or failing that the lowest. For the solution energy the undoped film takes up 1 cation of monoclinic HfO2 and gives off 1 cation of monoclinic ZrO2. By our own mark, a doped film keeps its phase if the bonds of the half of its cations that lie furthest from the dopants are, as vectors, within 0.16 Å of the undoped film's on average.", "known_errors": ["r²SCAN+rVV10's segregation energies, against 4 estimated from annealed surfaces (Y in ZrO2 and Al2O3, Ca in MgO and Mg in Al2O3): 143% off on average (our mark is 50%), and 3 are too large in size; 4 of 4 have the right sign. This missed our marks. Their trends across dopants, and the solution energies, are unchecked.", "The crystals' ionisation energies in HSE06, one-shot or self-consistent, against 9 from photoemission on oxides and GaN: 7% off on average (our mark is 10%), and 3 are too large in size; the changes between them are 71% off (mark 50%), and 24 of 27 go the right way. This missed our marks.", "A search with twice the effort, from another seed, found a lower form, by over 0.05 eV a cell, in 3 of 35 of the dopants' depths that keep their phase. The largest gain was 1.05 eV a cell, or 70% of their mean solution energy.", "In PBEsol, Quantum ESPRESSO's energies for each area differ from VASP's by 1.1% on average, in 82 of our bare films.", "On average over the 319 of our bare ZrO2 films that had both, one-shot HSE06 differs from self-consistent HSE06 by 0.2% in the energy for each area, +0.05 eV (+0.6%) in the ionisation energy and +0.12 eV (+2.4%) in the gap.", "A dopant's own empty level may be further off. One-shot gaps are wider than self-consistent ones by 10% in TiO2, 32% in CeO2, and within 5% of them in our other compounds that had both.", "A doped film often has several nearly tied forms, and which is lowest can change the vacuum's step by 1 eV, or as much as its whole size."], "doubts": ["Some of these results are doubtful; see the notes after them."], "thickness_at_the_crystal's_density_nm": 1.58, "segregation_energy_eV_per_Hf": {"about": "The film's energy with the dopants there, over that with them in its middle.", "in the top layer": {"r²SCAN+rVV10": 0.087, "r²SCAN": 0.075, "PBEsol": 0.077, "LDA": 0.082, "one-shot HSE06": 0.061, "methods_agree_on_the_sign": "yes"}, "in the second layer": {"r²SCAN+rVV10": 0.014, "r²SCAN": 0.011, "PBEsol": 0.013, "LDA": 0.018, "one-shot HSE06": 0.011, "methods_agree_on_the_sign": "too close to tell"}}, "about_the_edges": "Against the vacuum beside each face. The film's own edges are its last filled and first empty levels, wherever in the film they lie.", "the_undoped_film's_own_edges_eV": {"r²SCAN+rVV10": {"top": {"ionisation_energy": 7.57, "electron_affinity": 3.57}, "bottom": {"ionisation_energy": 7.57, "electron_affinity": 3.57}, "gap": 4.01}, "one-shot HSE06": {"top": {"ionisation_energy": 8.34, "electron_affinity": 3.12}, "bottom": {"ionisation_energy": 8.34, "electron_affinity": 3.12}, "gap": 5.21}}, "about_the_sites": "Coordinations are Hoppe's effective ones, with their weighted bond lengths, and charges are Bader's.", "with_the_dopants": {"in the top layer": {"search": "PET-MAD relaxed 180 starts, of which 5 left the phase, and r²SCAN+rVV10 relaxed 3. Of PET-MAD's starts, 6 came from the forms that like dopants or hosts take. The others ended -0.08 (out of the phase) and +0.05 eV from this one.", "r²SCAN+rVV10_change_in_the_bonds_far_from_them_A": 0.0, "that_change_in_each_layer_from_the_top_A": [0.03, 0.01, 0.0, 0.0, 0.0, 0.0], "solution_energy_eV_per_Hf": {"r²SCAN+rVV10": 0.112, "r²SCAN": 0.097, "PBEsol": 0.098, "LDA": 0.11, "one-shot HSE06": 0.085, "methods_agree_on_the_sign": "yes"}, "change_from_the_undoped_film_in_the_top's_vacuum_over_the_bottom's_eV": {"r²SCAN+rVV10": 0.05, "r²SCAN": 0.05, "PBEsol": 0.04, "LDA": 0.04}, "the_film's_own_edges_eV": {"r²SCAN+rVV10": {"top": {"ionisation_energy": 7.56, "electron_affinity": 3.61}, "bottom": {"ionisation_energy": 7.51, "electron_affinity": 3.57}, "gap": 3.94}, "one-shot HSE06": {"top": {"ionisation_energy": 8.33, "electron_affinity": 3.17}, "bottom": {"ionisation_energy": 8.28, "electron_affinity": 3.12}, "gap": 5.16}}, "r²SCAN+rVV10_sites": [{"what": "Hf", "depth_under_the_top_layer_A": 0.12, "coordination": 5.3, "bond_A": 2.071, "bader_charge_e": 2.6}]}, "in the second layer": {"search": "PET-MAD relaxed 181 starts, of which 6 left the phase, and r²SCAN+rVV10 relaxed 2. Of PET-MAD's starts, 7 came from the forms that like dopants or hosts take. The others ended -0.07 (out of the phase) eV from this one.", "r²SCAN+rVV10_change_in_the_bonds_far_from_them_A": 0.0, "that_change_in_each_layer_from_the_top_A": [0.01, 0.02, 0.01, 0.0, 0.0, 0.0], "solution_energy_eV_per_Hf": {"r²SCAN+rVV10": 0.038, "r²SCAN": 0.033, "PBEsol": 0.033, "LDA": 0.046, "one-shot HSE06": 0.035, "methods_agree_on_the_sign": "yes"}, "change_from_the_undoped_film_in_the_top's_vacuum_over_the_bottom's_eV": {"r²SCAN+rVV10": -0.02, "r²SCAN": -0.02, "PBEsol": -0.02, "LDA": -0.02}, "the_film's_own_edges_eV": {"r²SCAN+rVV10": {"top": {"ionisation_energy": 7.56, "electron_affinity": 3.57}, "bottom": {"ionisation_energy": 7.58, "electron_affinity": 3.58}, "gap": 3.99}, "one-shot HSE06": {"top": {"ionisation_energy": 8.33, "electron_affinity": 3.12}, "bottom": {"ionisation_energy": 8.34, "electron_affinity": 3.14}, "gap": 5.2}}, "r²SCAN+rVV10_sites": [{"what": "Hf", "depth_under_the_top_layer_A": 2.52, "coordination": 6.2, "bond_A": 2.109, "bader_charge_e": 2.65}]}, "in the middle": {"search": "PET-MAD relaxed 179 starts, of which 13 left the phase, and r²SCAN+rVV10 relaxed 2. Of PET-MAD's starts, 5 came from the forms that like dopants or hosts take. The others ended -0.06 (out of the phase) eV from this one.", "r²SCAN+rVV10_change_in_the_bonds_far_from_them_A": 0.0, "that_change_in_each_layer_from_the_top_A": [0.01, 0.01, 0.01, 0.01, 0.0, 0.0], "solution_energy_eV_per_Hf": {"r²SCAN+rVV10": 0.025, "r²SCAN": 0.023, "PBEsol": 0.02, "LDA": 0.028, "one-shot HSE06": 0.024, "methods_agree_on_the_sign": "too close to tell"}, "change_from_the_undoped_film_in_the_top's_vacuum_over_the_bottom's_eV": {"r²SCAN+rVV10": -0.02, "r²SCAN": -0.02, "PBEsol": -0.02, "LDA": -0.02}, "the_film's_own_edges_eV": {"r²SCAN+rVV10": {"top": {"ionisation_energy": 7.56, "electron_affinity": 3.56}, "bottom": {"ionisation_energy": 7.58, "electron_affinity": 3.58}, "gap": 3.99}, "one-shot HSE06": {"top": {"ionisation_energy": 8.32, "electron_affinity": 3.12}, "bottom": {"ionisation_energy": 8.34, "electron_affinity": 3.14}, "gap": 5.2}}, "r²SCAN+rVV10_sites": [{"what": "Hf", "depth_under_the_top_layer_A": 5.17, "coordination": 6.5, "bond_A": 2.122, "bader_charge_e": 2.66}]}}, "r²SCAN+rVV10_structure_with_the_dopants_in_the_middle": {"cell_A": [[5.062, 0.0, 0.0], [0.0, 10.169, 0.0], [0.0, 0.0, 29.3]], "fractional_positions": {"O": "0.4938 0.4939 0.7613; 0.4963 0.9945 0.7612; 0.0046 0.7582 0.7561; 0.0028 0.2573 0.7558; 0.9631 0.5252 0.6996; 0.9664 0.0246 0.6990; 0.4844 0.7461 0.6925; 0.4823 0.2462 0.6922; 0.4807 0.4973 0.6723; 0.4840 0.9972 0.6722; 0.9607 0.7811 0.6633; 0.9574 0.2822 0.6630; 0.0540 0.5385 0.6090; 0.0576 0.0400 0.6088; 0.5285 0.7479 0.5980; 0.5258 0.2468 0.5976; 0.5295 0.4980 0.5837; 0.5310 0.9987 0.5837; 0.0562 0.7917 0.5716; 0.0549 0.2898 0.5712; 0.9434 0.5437 0.5192; 0.9460 0.0445 0.5192; 0.4672 0.2487 0.5065; 0.4712 0.7495 0.5064; 0.4693 0.0001 0.4943; 0.4701 0.4993 0.4938; 0.9438 0.7940 0.4808; 0.9400 0.2950 0.4805; 0.0552 0.0426 0.4285; 0.0554 0.5425 0.4285; 0.5297 0.7494 0.4164; 0.5294 0.2492 0.4164; 0.5280 0.9989 0.4024; 0.5277 0.4989 0.4022; 0.0548 0.7904 0.3909; 0.0546 0.2903 0.3908; 0.9586 0.0330 0.3367; 0.9587 0.5329 0.3367; 0.4814 0.7488 0.3278; 0.4809 0.2488 0.3277; 0.4822 0.9978 0.3078; 0.4823 0.4978 0.3076; 0.9634 0.7764 0.3006; 0.9627 0.2766 0.3005; 0.0018 0.0093 0.2440; 0.0021 0.5095 0.2439; 0.4932 0.7461 0.2388; 0.4928 0.2458 0.2387", "Zr": "0.2577 0.6202 0.7294; 0.2585 0.1200 0.7293; 0.7453 0.8756 0.7245; 0.7434 0.3754 0.7245; 0.7401 0.6217 0.6403; 0.7412 0.1218 0.6400; 0.2619 0.8735 0.6316; 0.2608 0.3731 0.6314; 0.2651 0.6224 0.5500; 0.7395 0.8738 0.5404; 0.7377 0.3727 0.5403; 0.7373 0.1236 0.4598; 0.7373 0.6235 0.4596; 0.2647 0.8734 0.4501; 0.2638 0.3728 0.4500; 0.2611 0.1244 0.3685; 0.2608 0.6245 0.3685; 0.7401 0.8732 0.3598; 0.7398 0.3731 0.3597; 0.7428 0.6272 0.2754; 0.7426 0.1271 0.2754; 0.2563 0.8720 0.2707; 0.2563 0.3720 0.2706", "Hf": "0.2666 0.1222 0.5504"}}, "notes_on_the_results": {"doubts": ["The film with the dopants in the top layer is only metastable. Another, in which the bonds far from them change by 0.30 Å, lies 0.08 eV a cell lower in r²SCAN+rVV10. No barrier towards the lower film was calculated, so this one may only rest on a shoulder on the way there.", "The film with the dopants in the second layer is only metastable. Another, in which the bonds far from them change by 0.29 Å, lies 0.07 eV a cell lower in r²SCAN+rVV10. No barrier towards the lower film was calculated, so this one may only rest on a shoulder on the way there.", "The film with the dopants in the middle is only metastable. Another, in which the bonds far from them change by 0.26 Å, lies 0.06 eV a cell lower in r²SCAN+rVV10. No barrier towards the lower film was calculated, so this one may only rest on a shoulder on the way there.", "The undoped film may have such a lower form too, whether or not its own record has found one, so this doesn't show that the dopants cause it."]}, "run_times": ["a crystal's r²SCAN+rVV10 relaxation in VASP, with steps from PET-MAD, 3 runs (12 atoms): 274 to 1,361 s each on 16 vCPUs (AMD EPYC).", "a search of the faces with the learned potential PET-MAD, 4 runs (36 to 72 atoms): 157 to 364 s each on 16 vCPUs (AMD EPYC, Intel Xeon).", "a film's r²SCAN+rVV10 relaxation in VASP, with steps from PET-MAD, 11 runs (36 to 72 atoms): 689 to 2,061 s each on 16 vCPUs (AMD EPYC, Intel Xeon).", "a search of the dopants' sites with the learned potential PET-MAD, 6 runs (72 atoms): 103 to 220 s each on 32 vCPUs (AMD EPYC, Intel Xeon).", "a search of the dopants' sites with the learned potential PET-MAD, 3 runs (72 atoms): 62 to 110 s each on 8 vCPUs (AMD EPYC).", "a film's single points in VASP, in r²SCAN+rVV10, r²SCAN, PBEsol and the LDA, with Bader's charges by critic2, 4 runs (72 atoms): 1,333 to 1,994 s each on 16 vCPUs (AMD EPYC, Intel Xeon).", "a film's one-shot HSE06 single point in VASP, after one in r²SCAN+rVV10, 4 runs (72 atoms): 1,243 to 1,397 s each on 16 vCPUs (AMD EPYC, Intel Xeon).", "a crystal's single points in VASP, in r²SCAN+rVV10, r²SCAN, PBEsol and the LDA, with Bader's charges by critic2 (24 atoms): 497 s on 8 vCPUs (AMD EPYC).", "a crystal's one-shot HSE06 single point in VASP, after one in r²SCAN+rVV10 (24 atoms): 267 s on 16 vCPUs (AMD EPYC).", "a crystal's single points in VASP, in r²SCAN+rVV10, r²SCAN, PBEsol and the LDA, with Bader's charges by critic2, 2 runs (12 atoms): 176 to 179 s each on 16 vCPUs (AMD EPYC).", "a crystal's one-shot HSE06 single point in VASP, after one in r²SCAN+rVV10, 2 runs (12 atoms): 135 to 197 s each on 8 vCPUs (AMD EPYC)."]}